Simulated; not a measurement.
{"formula": "Na2TiSi4O11", "space_group": "I4/m", "property": "orbital make-up of the electronic states", "method": {"name": "r²SCAN, with Löwdin's projections of the states", "program": "our DFT code", "known_error": "In our tests on 61 crystals, our DFT code and VASP agreed within 0.05 eV on a centre and 1 point on a share nine times in ten, but another choice of orbitals often changes a share by 10 to 60% of itself, and typically moves a centre by 0.1 eV, or by 0.3 for an early metal's d and 0.7 for a metal's p."}, "notes": ["Our DFT code projects the states on free atoms' orbitals, made orthogonal by Löwdin's method, and our own script averages over energy, so counts and shares are approximate.", "A shell's centre is the mean energy of the middle 80% of its filled states, over all its element's atoms, and its marks are the means around their 10% and 90% points. Its count includes its share of the bonds, so a formally empty shell has one too.", "What a shell has below the lowest energy that is counted, as in the 2s bands of N, O and F, is left out, so its count can be short.", "Energies are from the valence-band top, and states are counted down to −12 eV. A shell may have gaps between its marks, so its centre is a mean and needn't be a level. Weight in a distant band can pull a mark far out, and the centre too.", "The shares of the highest filled and the lowest empty state are means over any states that are degenerate with them. Those within 0.3 eV can differ, since a flatter band nearby can outweigh that state.", "The rest of the states lies in shells that aren't named, such as most elements' outer s, or in no orbital, as between the atoms. Most metals' empty p shells aren't projected on, so their neighbours' counts and shares take in part of that weight.", "The remaining notes are on the crystal's structure and ground state.", "In a wide-gap oxide of Ti, V, Nb, Ta, Mo or W, the gap in r²SCAN is typically 0 to 15% below the measured edge of absorption, by our tests."], "structure": {"cell": {"a": 10.745, "c": 7.806}, "sites": [["Na", "8h", 0.1286, 0.1835, 0], ["Ti", "4e", 0, 0, 0.2564], ["Si", "16i", 0.012, 0.6914, 0.3078], ["O", "2a", 0, 0, 0], ["O", "2b", 0, 0, 0.5], ["O", "8h", 0.1968, 0.5444, 0], ["O", "16i", 0.0511, 0.8225, 0.2315], ["O", "16i", 0.0973, 0.3683, 0.1876]], "relaxed_in": "r²SCAN", "starting_structure": "a measured one from the Crystallography Open Database"}, "values": {"filled_shells": {"Ti 3d": {"electrons_per_atom": 1.9, "centre_eV": -3.13, "lower_mark_eV": -5.1, "upper_mark_eV": -1.0}, "Si 3p": {"electrons_per_atom": 0.9, "centre_eV": -5.5, "lower_mark_eV": -7.9, "upper_mark_eV": -2.7}, "O 2p": {"electrons_per_atom": 5.1, "centre_eV": -3.38, "lower_mark_eV": -7.1, "upper_mark_eV": -1.1}}, "shares_within_0.3_eV_of_the_valence_band_top_percent": {"O 2p": 93, "Ti 3d": 3, "Si 3p": 1, "the rest": 3}, "shares_within_0.3_eV_of_the_conduction_band_bottom_percent": {"Ti 3d": 86, "O 2p": 10, "Si 3p": 1, "the rest": 3}, "shares_of_the_highest_filled_state_percent": {"O 2p": 94, "Ti 3d": 3, "Si 3p": 1, "the rest": 3}, "shares_of_the_lowest_empty_state_percent": {"Ti 3d": 90, "O 2p": 7, "Si 3p": 1, "the rest": 2}}, "ground_state": {"method": "r²SCAN", "program": "our DFT code", "energy_above_hull_meV_per_atom": 11, "magnetic_order": "none"}, "run_times": {"this_property": ["Our DFT code, r²SCAN single point with density of states (36 atoms, 4×4×4 k-mesh, 9×9×9 k-mesh for the density of states): 55 s on 16 vCPUs (AMD EPYC)."]}}